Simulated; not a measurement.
{"formula": "MgNiGe2O6", "space_group": "C2/c", "property": "altermagnetism and spin splitting", "method": {"name": "r²SCAN+U (U = 2.4 eV on Ni)", "program": "dft", "known_error": "Its classing of a given order agreed with a second analysis for all 137 antiferromagnets in our tests, so it is as sure as the calculated order and structure."}, "notes": ["The remaining notes are on the crystal's structure and ground state.", "In our tests on oxides of divalent Mn or Ni, the gap in r²SCAN with a U was mostly too narrow, by up to 1.8 eV.", "r²SCAN+U can choose the wrong magnetic order, or give one to a crystal that really has none."], "values": {"is_altermagnet": false, "largest_spin_moment_within_a_sphere_μB": 1.71}, "structure": {"cell": {"a": 9.601, "b": 8.891, "c": 5.153, "beta": 100.7}, "sites": [["Mg", "4e", 0, 0.2328, 0.25], ["Ni", "4e", 0, 0.5913, 0.25], ["Ge", "8f", 0.199, 0.0947, 0.7936], ["O", "8f", 0.1162, 0.4095, 0.1306], ["O", "8f", 0.1173, 0.2439, 0.6186], ["O", "8f", 0.1383, 0.0704, 0.1017]], "relaxed_in": "r²SCAN+U (U = 2.4 eV on Ni)", "starting_structure": "a calculated one from the Materials Project"}, "ground_state": {"method": "r²SCAN+U", "program": "dft", "energy_above_hull_meV_per_atom": 13, "magnetic_order": "antiferromagnetic"}, "notes_on_the_results": {"notes": ["In the calculated order, spins are parallel out to 5.15 Å, and opposed in all of the Ni–Ni pairs at 5.75 Å and in all at 6.50 Å. The real crystal's pattern can be another.", "It isn't an altermagnet, since a translation takes one spin's atoms to the other's, which makes the two spins' bands the same at every k-point. None of the orders that were searched is one."]}}